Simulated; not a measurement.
{"formula": "AuSbAs2", "space_group": "C2/m", "property": "plasma frequency and Fermi velocity", "method": {"name": "r²SCAN", "program": "The DFT code and BoltzTraP2 26.3.1", "known_error": "In our tests on 28 metals, its plasma frequencies missed the measured ones by 13% in the median and were mostly too high, most of all in the magnets Fe and FeSn, at 1.7 and 2.6 times the measured."}, "notes": ["BoltzTraP2 interpolated the bands from 1708 irreducible k-points. The sums over the Fermi surface are at 300 K, without spin–orbit coupling. The plasma frequency is Drude's, unscreened. All electrons are taken to have one mean free path λ, which isn't calculated. Correlations that make electrons heavier are left out."], "values": {"plasma_frequency_eV": 6.91, "rms_fermi_velocity_1e5_m_per_s": 12.2, "resistivity_times_mean_free_path_1e-16_ohm_m2": 13.0, "lowest_plasma_frequency_eV": 5.92, "highest_plasma_frequency_eV": 8.38, "resistivity_times_mean_free_path_along_best_axis_1e-16_ohm_m2": 9.08, "resistivity_times_mean_free_path_along_worst_axis_1e-16_ohm_m2": 17.5}, "structure": {"cell": {"a": 11.829, "b": 3.642, "c": 4.488, "beta": 111.18}, "sites": [["Au", "2a", 0, 0, 0], ["Sb", "2d", 0, 0.5, 0.5], ["As", "4i", 0.2382, 0, 0.1718]], "relaxed_in": "r²SCAN", "starting_structure": "a calculated one from the Alexandria database"}, "ground_state": {"method": "r²SCAN", "program": "dft", "energy_above_hull_meV_per_atom": 34, "magnetic_order": "none"}, "notes_on_the_results": {"notes": ["The plasma frequency is 8.38 eV at 10° from the normal to the bc plane, 6.15 along b and 5.92 at 10° from c, with a root mean square of 6.91. On their own k-mesh, these sums have 0.28 states per eV and atom at the Fermi level.", "The resistivity times λ is 9.08 × 10⁻¹⁶ Ω m² at 11° from the normal to the bc plane, 15.7 along b and 17.5 at 11° from c, with a harmonic mean of 13.0."]}, "run_times": {"this_property": ["r²SCAN single point with band energies, 3 runs (4 atoms, 480 k-points): from 17 s to 25 s (both of those: bands at 320 k-points) on 4 vCPUs (AMD EPYC), summing to 60 s.", "r²SCAN single point with band energies, 2 runs (4 atoms, 480 k-points): 8 s (bands at 706 k-points) and 13 s (bands at 1,708 k-points) on 16 vCPUs (AMD EPYC).", "BoltzTraP2, band interpolation and Boltzmann transport, 3 runs (4 atoms, 4 bands): from 6 s (264 irreducible k-points) to 22 s (1,708 irreducible k-points) on 4 vCPUs (AMD EPYC), summing to 37 s.", "Together these used 12 vCPU-minutes."]}}